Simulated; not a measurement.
{"formula": "KLiPbS2", "space_group": "C2/m", "property": "spin–orbit splittings at the band edges", "method": {"name": "r²SCAN with spin–orbit coupling", "program": "dft", "known_error": "In our tests on 11 semiconductors with no atom heavier than tellurium, r²SCAN's split-off energies were typically 5% under the measured ones (in Carrier and Wei, arXiv:cond-mat/0403409), while its gaps are usually too narrow, and its spin splittings have had only one test against measurement (Sakano et al., arXiv:1205.3005)."}, "notes": ["The bands, and so the gap, were made self-consistent with spin–orbit coupling, with no atom moved.", "The crystal has an inversion, which with time reversal keeps every level twofold, so no band's spins are split.", "Coordinates of k are in the reciprocal axes of the conventional cell.", "The remaining notes are on the crystal's structure and ground state.", "The gap in r²SCAN+rVV10 is typically 20 to 30% too narrow, by our tests.", "With spin–orbit coupling a gap in r²SCAN+rVV10 is usually too narrow, so it needn't be nearer the real one than the gap without."], "structure": {"cell": {"a": 14.752, "b": 4.152, "c": 8.552, "beta": 96.7}, "sites": [["K", "4i", 0.189, 0, 0.3005], ["Li", "4i", 0.1928, 0, 0.923], ["Pb", "4i", 0.4593, 0, 0.2563], ["S", "4i", 0.1415, 0, 0.6429], ["S", "4i", 0.3608, 0, 0.9778]], "relaxed_in": "r²SCAN+rVV10", "starting_structure": "a calculated one from the Alexandria database"}, "values": {"r²SCAN_gap_without_the_coupling_eV": 2.16, "r²SCAN_gap_with_the_coupling_eV": 2.02, "valence_top_at": "near k = (1, 0.17, 0)", "conduction_bottom_at": "zone-boundary point k = (1, 0, 0)", "valence_spin_splitting_meV": 0, "valence_spin_splitting_coefficient_α_eV_Å": 0, "conduction_spin_splitting_meV": 0, "conduction_spin_splitting_coefficient_α_eV_Å": 0}, "ground_state": {"method": "r²SCAN+rVV10", "program": "dft", "energy_above_hull_meV_per_atom": 41, "magnetic_order": "none"}, "notes_on_the_results": {"notes": ["Without the coupling, neither edge is a threefold level that lies clear of the other bands, so no split-off energy is given."]}, "run_times": {"this_property": ["r²SCAN single point, 2 runs (10 atoms): 10 s (48 k-points) and 23 s (162 k-points) on 4 vCPUs (Intel Xeon).", "r²SCAN single point with band energies (10 atoms, 48 k-points, bands at 87 k-points): 4 s on 16 vCPUs (AMD EPYC).", "r²SCAN single point with band energies (10 atoms, 48 k-points, bands at 29 k-points): 17 s on 4 vCPUs (Intel Xeon).", "r²SCAN+SOC single point with band energies (10 atoms, 48 k-points, with a search for the band edges over many further k-points): 14 s on 16 vCPUs (Intel Xeon).", "Together these used 8.1 vCPU-minutes."]}}